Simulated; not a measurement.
{"formula": "HfO2", "space_group": "Pbca", "property": "barrier to an ion's migration", "of": {"ion": "O", "charge": -2, "mechanism": "vacancy", "path": "the easiest"}, "method": {"name": "r²SCAN in a supercell, on paths from nudged elastic bands in the learned potential PET-MAD", "program": "The DFT code, with UPET 0.3.1 and ASE 3.30 for the paths", "known_error": "For doubly charged ions in crystals without moments we have compared only four barriers with measurements, which plain r²SCAN missed by 0.1 to 0.3 eV, three of them too low."}, "notes": ["The barrier is the least energy, above the lowest form of one isolated vacancy, at which the hops that were found join into an endless path. The energy to make the vacancy, its binding to other defects, and zero-point motion are left out.", "The supercell has 96 atoms and repeats every 10.5 Å, with the crystal's lattice held. The vacancy is made by removing O²⁻, against a uniform background charge, so no polaron goes with it.", "The potential's own values and the size corrections come from structures that the learned potential PET-MAD relaxed and DFT didn't. The potential was trained on r²SCAN, and has no notion of charge.", "Each energy has its own size correction, for the strain between the defect and its periodic copies, which the potential finds in a cell of 288 atoms. By a sum over point charges, the charge's interaction with its copies makes the barrier too high by about 0.5 eV divided by the static permittivity, which wasn't calculated.", "An element's sites are numbered in the order in which the structure lists them.", "Fixed settings of the search for hops, unless a run says otherwise: BFGS relaxes the defect's forms to 0.015 eV/Å or for 150 steps, whichever comes first. A band starts with 5 to 9 images between its ends, and has springs of 1 eV/Å² and the improved tangent. FIRE moves it to 0.3 eV/Å or for 25 steps, and then, with its top image climbing and looser limits for the others, to 0.04 eV/Å or for 80 steps. A band that passes a resting place is split there. A top image that hasn't settled is then moved on its own, by BFGS. A hop is given up if its ends relax to other places, if over 0.12 eV/Å is left on its top image, or if an atom jumps over 2.2 Å between images. In a larger cell BFGS relaxes each form and saddle to 0.01 eV/Å or for 110 steps, with a saddle kept from moving along its band. Any band still running 120 minutes into the search is stopped, and so is any relaxation at 180 minutes.", "Fixed settings of DFT's correction of a hop: it takes up to 10 quasi-Newton steps, which start from the potential's force constants and move no atom over 0.2 Å. They end once the next is predicted to change the energy by under 0.02 eV, or 0.06 after the last that is allowed, and that change is added. A saddle whose first forces reach 0.15 eV/Å (rms) is also tested by a step off it, if any step is left.", "The values leave out spin–orbit coupling.", "The remaining notes are on the crystal's structure and ground state.", "The measured crystal that matches it was made under high pressure, and may be only metastable at normal pressure.", "A real form can lie above another if it is made at high pressure or temperature. DFT can also misrank two forms, as r²SCAN puts rutile above anatase, and hcp Co above bcc.", "The gap in r²SCAN is typically 20 to 30% too narrow, by our tests."], "caution": "Some of these results are doubtful; see the notes after them.", "structure": {"cell": {"a": 5.063, "b": 10.012, "c": 5.23}, "sites": [["Hf", "8c", 0.2453, 0.1155, 0.0351], ["O", "8c", 0.0023, 0.0229, 0.7385], ["O", "8c", 0.1275, 0.7102, 0.3742]], "relaxed_in": "r²SCAN", "starting_structure": "a measured one from the Crystallography Open Database"}, "values": {"barrier_eV": 0.58, "path_crosses_the_crystal": "in the bc plane", "hops_calculated_in_DFT": [{"between": "O2 and O2", "length_Å": 2.73, "direction": "in the bc plane", "saddle_above_the_lowest_form_eV": 0.58}, {"between": "O2 and O2", "length_Å": 2.85, "direction": "along ⟨201⟩", "saddle_above_the_lowest_form_eV": 0.7}], "energy_above_the_lowest_form_eV": {"O1": 0.0, "O2": 0.08}, "neighbours_of_the_moving_ion": {"at_the_limiting_saddle": "2 Hf at 1.96 to 2.13 Å and 3 O at 2.46 to 2.78 Å", "nearest_other_atom_there": "Hf at 2.78 Å", "nearest_Hf_there_had_they_not_moved": "1.76 to 2.21 Å", "nearest_Hf_when_it_is_on_its_lattice_site": "3 at 2.04 to 2.16 Å"}, "size_correction_in_the_barrier_eV": -0.07, "by_the_learned_potential_alone": {"barrier_eV": 0.58, "energies_along_the_limiting_hop_without_size_correction_eV": [0.0, 0.16, 0.4, 0.57, 0.64, 0.36, 0.0], "limiting_hop_bows_by_Å": 0.2}}, "ground_state": {"method": "r²SCAN", "program": "dft", "energy_above_hull_meV_per_atom": 15, "magnetic_order": "none"}, "notes_on_the_results": {"notes": ["As the potential relaxes it, without DFT, the vacancy is lowest at O1. It is as low at O2.", "The path that was followed crosses the crystal along c. With other hops, which only the potential followed here and puts no higher than the limiting one, a path crosses the crystal in the bc plane.", "On the potential's vacancy and saddle, r²SCAN found forces of 0.07 eV/Å (rms). Relaxing them in r²SCAN moved atoms by up to 0.03 Å. That took 1 step for the vacancy and 1 step for the saddle.", "Joining hops into one network in all three directions takes 0.64 eV, by a calculation that rests partly on structures which only the potential relaxed.", "In the supercell the potential has 0.64 eV for the saddle that limits its own easiest path, and on the same structures, with no atom moved, a second potential, PET-OMat, has 0.78 eV.", "The search follows a limited number of forms and hops, and can miss a lower path. Of 16 candidate hops, 9 were followed to a saddle.", "The remaining notes are on the crystal's structure and ground state.", "The crystal lies 15 meV per atom above another structure of this formula, a measured one (COD 1528988) in space group P2_1/c."]}, "run_times": {"this_property": ["The learned potential PET-MAD, relaxations and nudged elastic bands for a vacancy's hops (95 atoms, at least 9 paths, minima and saddles relaxed again with 287 atoms): 7.5 min on 16 vCPUs (AMD EPYC).", "The learned potential PET-MAD, finite-difference Hessian to precondition DFT's steps, 4 runs (95 atoms): 1.8 to 2.1 min each on 4 vCPUs (AMD EPYC), summing to 7.8 min.", "r²SCAN single point, 8 runs (95 atoms, 1 k-point, charged cell): 33 to 44 s each on 4 vCPUs (AMD EPYC), summing to 5.0 min.", "Together these used 2.9 vCPU-hours."]}}